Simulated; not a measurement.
{"formula": "Sc5TiAs6", "space_group": "C2/m", "property": "electric field gradients and quadrupole couplings", "method": {"name": "r²SCAN", "program": "dft", "known_error": "In our tests on 74 crystals, 83 quadrupole couplings of various elements lay typically 10% from the measured ones, and within 25% four times in five, though small ones can be far off."}, "notes": ["The gradients are for atoms at rest. Vzz is the tensor's principal value of largest size. A coupling is the size of eQVzz/h, for the isotope's tabulated quadrupole moment Q (Stone, IAEA, INDC(NDS)-0833, 2021). A site's number counts its element's sites in the structure's order."], "caution": "Some of these results are doubtful; see the notes after them.", "values": {"sites": {"Sc1": {"Vzz_1e21_V_per_m2": 1.2, "asymmetry": 0.5, "isotope": "45Sc", "quadrupole_coupling_size_MHz": 6.37, "highest_NQR_line_MHz": 1.33}, "Sc2": {"Vzz_1e21_V_per_m2": -0.59, "asymmetry": 0.02, "isotope": "45Sc", "quadrupole_coupling_size_MHz": 3.14, "highest_NQR_line_MHz": 0.674}, "Sc3": {"Vzz_1e21_V_per_m2": -0.25, "asymmetry": 0.04, "isotope": "45Sc", "quadrupole_coupling_size_MHz": 1.33, "highest_NQR_line_MHz": 0.285}, "Ti": {"Vzz_1e21_V_per_m2": 0.19, "asymmetry": 0.18, "isotope": "49Ti", "quadrupole_coupling_size_MHz": 1.15, "highest_NQR_line_MHz": 0.246}, "As1": {"Vzz_1e21_V_per_m2": 2.88, "asymmetry": 0.11, "Vzz_axis": "along its bonds to Sc and Ti", "isotope": "75As", "quadrupole_coupling_size_MHz": 21.7, "highest_NQR_line_MHz": 10.8}, "As2": {"Vzz_1e21_V_per_m2": 2.67, "asymmetry": 0.06, "Vzz_axis": "along its bonds to Sc and Ti", "isotope": "75As", "quadrupole_coupling_size_MHz": 20.1, "highest_NQR_line_MHz": 10.0}}}, "structure": {"cell": {"a": 6.633, "b": 11.486, "c": 6.636, "beta": 109.5}, "sites": [["Sc", "2a", 0, 0, 0], ["Sc", "4g", 0, 0.3311, 0], ["Sc", "4h", 0, 0.1661, 0.5], ["Ti", "2d", 0, 0.5, 0.5], ["As", "4i", 0.257, 0, 0.7463], ["As", "8j", 0.2442, 0.3372, 0.7446]], "relaxed_in": "r²SCAN", "starting_structure": "a calculated one from the Alexandria database"}, "ground_state": {"method": "r²SCAN", "program": "dft", "energy_above_hull_meV_per_atom": 20, "magnetic_order": "none"}, "notes_on_the_results": {"notes": ["By Löwdin's projections, As1's p orbital along the axis of Vzz holds 1.35 electrons, and the two across it 1.38 each on average; As2's p orbital along the axis of Vzz holds 1.35 electrons, and the two across it 1.38 each on average. These counts move charge from anions to cations, so they compare only between sites with like neighbours, and to about 0.03 electron. In our tests an imbalance of under 0.2 electron followed the gradient poorly.", "At Sc1, Sc2, Sc3 and Ti, a coarser mesh of k-points may change the gradient by up to a quarter, or by 0.04 × 10²¹ V/m² where it is small."]}, "run_times": {"this_property": ["r²SCAN single point with electric field gradients, 2 runs (12 atoms): 16 s (448 k-points) and 25 s (768 k-points) on 16 vCPUs (AMD EPYC).", "r²SCAN single point (12 atoms, 448 k-points): 25 s on 16 vCPUs (AMD EPYC).", "Together these used 18 vCPU-minutes."]}}